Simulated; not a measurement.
{"formula": "Y4C2TeSe", "space_group": "P-6m2", "property": "optical response and colour of a metal", "method": {"name": "r²SCAN", "program": "dft", "known_error": "In our tests on 21 metals, its reflectance near 633 nm missed the measured one by 4 percentage points in the median, but by 19 to 28 in copper, TiN and AuAl₂, and in an earlier test by 38 in VN."}, "notes": ["The spectrum is that of independent particles, without local fields or spin–orbit coupling. The free electrons' damping isn't calculated, but taken as 0.1 eV. The transitions between bands are smeared by 0.1 eV, and their lifetimes, which would smooth peaks and dips, are left out.", "A reflectance is a flat surface's at normal incidence, and the colour is that of its mirror reflection in daylight. They and ε are means over polarisations. The film is free-standing and has that mean ε, and the sunlight is AM1.5G. The sphere is far smaller than the wavelength, and a value for a range is a mean over photon energy. The dip is the lowest clear local minimum from 390 to 750 nm, and its place is only rough."], "caution": "Some of these results are doubtful; see the notes after them.", "structure": {"cell": {"a": 3.806, "c": 13.626}, "sites": [["Y", "2g", 0, 0, 0.3554], ["Y", "2h", "1/3", "2/3", 0.1618], ["C", "2i", "2/3", "1/3", 0.258], ["Te", "1a", 0, 0, 0], ["Se", "1d", "1/3", "2/3", 0.5]], "relaxed_in": "r²SCAN", "starting_structure": "a calculated one from the Open Quantum Materials Database"}, "values": {"unscreened_plasma_energy_of_free_electrons_eV": null, "polarisation_of_plasmon_and_onset": "none, as they are those of the mean ε", "lowest_plasmon_eV": null, "interband_onset_eV": null, "reflectance_percent": {"450 nm": 30, "550 nm": 35, "633 nm": 34, "650 nm": 34}, "permittivity_at_633_nm": {"ε1": 9.9, "ε2": 6.6}, "dip_in_reflectance": {"wavelength_nm": 410, "reflectance_percent": 24}, "interband_ε2": {"0.5 eV": 0.4, "0.75 eV": 2.6, "1 eV": 5.5, "1.25 eV": 6.0, "1.5 eV": 6.2, "2 eV": 6.7, "3 eV": 4.8, "5 eV": 8.6}, "colour_CIELAB": {"L*": 66, "a*": -6, "b*": 6, "C*": 9}, "sunlight_absorbed_by_an_opaque_piece_percent": 67, "daylight_through_a_10_nm_film_percent": 42, "width_of_hyperbolic_range_eV": 0.0, "absorption_of_a_small_sphere_in_water_um2_per_um3": {"400 to 700 nm": 13, "700 to 1350 nm": 3.6}, "mean_interband_ε2_from_800_to_2500_nm": 4.4}, "ground_state": {"method": "r²SCAN", "program": "dft", "energy_above_hull_meV_per_atom": 10, "magnetic_order": "none"}, "notes_on_the_results": {"notes": ["In this method it is a semimetal, whose few free carriers depend on how the Fermi level is smeared. Their plasma energy comes out about 1.3 eV (1.5 across c and 0.7 along c), which is too rough to count as a value, and the plasmon gets none either.", "Up to 8 eV, the mean ε₂ of the transitions between bands has local peaks of 12 at 2.4 eV and 10 at 4.7 eV. It is already over 1 at 0.3 eV, the lowest energy that is looked at, so no onset is given. But it falls under 1 higher up. Counting only energies below 5 eV, it stays there longest from 0.44 eV, and that stretch ends at 0.68 eV.", "At 633 nm, depending on the polarisation, it reflects 31% across c and 38% along c, a contrast of 7 points.", "Between 0.5 and 5 eV, a small sphere of it in water absorbs with its most prominent peak at 2.72 eV, where its cross-section for each volume is 19 μm² per μm³ and ε is 3.3 + 5.5i for the polarisation that absorbs most. By 5 eV that cross-section has risen further, to 38. The sphere's plasmon needs ε₁ near −3.5 and a small ε₂.", "From 0.3 eV, the lowest energy that is looked at, to 0.43 eV, ε₁ is negative for one polarisation and positive for another. But to count as hyperbolic it has to be larger in size than ε₂ in both, and no such range is 0.05 eV wide. Within that stretch it comes nearest at 0.30 eV, where ε is −12 + 13i across c and 6.4 + 2.8i along c."]}, "run_times": {"this_property": ["r²SCAN single point with independent-particle optics (8 atoms, 576 k-points, 112 bands, k·p interpolation between the k-points): 77 s on 4 vCPUs (AMD EPYC)."]}}